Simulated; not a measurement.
{"formula": "MgCu7", "space_group": "Fm-3m", "property": "Bader charges", "method": {"name": "r²SCAN, with Bader's analysis of the density", "program": "our DFT code", "known_error": "In our tests on over 100 crystals, our DFT code's and VASP's mean charges of an element differed by 0.01 e in the median, and by about 0.3 e at most, in perchlorates, where our DFT code's match a calculation with all the electrons."}, "notes": ["Sites are numbered by element in the order of the structure's list, and are given only where an element's atoms differ by 0.05 e or more.", "A Bader charge is not an oxidation state: in a salt it's usually smaller, and in an alloy it also counts how the atoms share the space.", "Our own script averages the atoms' charges, and gives any maximum of the density on a bond between two like atoms of a non-metal or metalloid to those atoms.", "Electrons between the atoms, as in an electride, count as an atom's unless the density has a maximum there."], "values": {"mean_charges_e": {"Mg": 1.57, "Cu": -0.22}, "charges_of_unlike_sites_e": {"Cu1": 0.01, "Cu2": -0.26}, "mean_basin_volumes_Å3": {"Mg": 5.0, "Cu": 13.1}}, "structure": {"cell": {"a": 7.293}, "sites": [["Mg", "4a", 0, 0, 0], ["Cu", "4b", 0.5, 0.5, 0.5], ["Cu", "24d", 0, 0.25, 0.25]], "relaxed_in": "r²SCAN", "starting_structure": "a calculated one from the Alexandria database"}, "ground_state": {"method": "r²SCAN", "program": "our DFT code", "energy_above_hull_meV_per_atom": 57, "magnetic_order": "none"}, "run_times": {"this_property": ["Our DFT code, r²SCAN single point with Bader charges (8 atoms, 1,024 k-points): 13 s on 4 vCPUs (AMD EPYC)."]}}